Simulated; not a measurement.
{"formula": "Y3ONS2", "space_group": "C2/m", "property": "point defect", "of": {"defect": "P on S's site", "site": ["S", "4i", 0.3648, 0, 0.5302]}, "method": {"name": "DD-RSH-CAM supercell at one k-point, with the atoms held where r²SCAN left them after a search in PBEsol, and corrected for its size", "program": "VASP 6.6.1, with our DFT code for the band gap and the permittivities, and pydefect 0.10.1 for the correction", "known_error": "Four deep acceptors' levels were 0.4 to 1.2 eV deeper than measured."}, "notes": ["In our tests on nine oxides of Zn, Cd or main-group metals, DD-RSH-CAM's gap was always wider than the measured one, by 0.7 eV on average. So this gap may be too wide, and levels may lie nearer one edge or both than is given.", "The remaining notes are on the crystal's structure and ground state.", "The gap in r²SCAN is typically 20 to 30% too narrow, by our tests."], "caution": "Some of these results are doubtful; see the notes after them.", "values": {"host_band_gap_eV": 3.81, "stable_charges": null, "transition_levels": [{"charges": "+3/+2", "above_valence_band_eV": 1.01, "below_conduction_band_eV": 2.79}, {"charges": "+2/0", "above_valence_band_eV": null, "below_conduction_band_eV": null}, {"charges": "0/-1", "above_valence_band_eV": 1.6, "below_conduction_band_eV": 2.21}]}, "structure": {"cell": {"a": 15.134, "b": 3.825, "c": 9.522, "beta": 99.54}, "sites": [["Y", "4i", 0.0524, 0, 0.2625], ["Y", "4i", 0.1967, 0, 0.672], ["Y", "4i", 0.3895, 0, 0.0555], ["O", "4i", 0.4599, 0, 0.8613], ["N", "4i", 0.0951, 0, 0.8055], ["S", "4i", 0.2152, 0, 0.1519], ["S", "4i", 0.3648, 0, 0.5302]], "relaxed_in": "r²SCAN", "starting_structure": "a calculated one, made by putting other elements into a structure from the Materials Project or the Crystallography Open Database and relaxing it with the learned potential PET-OMat"}, "ground_state": {"method": "r²SCAN", "program": "our DFT code", "energy_above_hull_meV_per_atom": 7, "magnetic_order": "none"}, "notes_on_the_results": {"notes": ["Charges from +3 to −1 were calculated, in a supercell of 56 atoms whose images lie 9.5 Å apart. There, at one mean-value k-point, away from Γ, VASP relaxed 19 defect structures with PBEsol, and then, with r²SCAN, the best at each charge that the defect held. A relaxation stops, often at its first step in the second functional, once it is predicted to gain under 4 meV more in the first or 8 meV in the second, and that gain is counted. One that runs out of steps may have up to 50 meV left. The size correction (after Kumagai and Oba) uses a static permittivity of 12.4 to 14.9 by axis. Of two sites it is on the one that is lowest at a charge of −1, by 0.10 eV in PBEsol. Its other charges were started only there, and on another site its levels may differ.", "VASP then ran DD-RSH-CAM on six of the defect's structures and on the perfect cell, with the atoms held. Those are the states that were stable in r²SCAN or might become so, and the hybrid hasn't tested any other charge. The valence-band top is the perfect cell's highest level, moved by r²SCAN's step from its k-point to the true top, and the gap of 3.8 eV is DD-RSH-CAM's by our DFT code. DD-RSH-CAM's share of exact exchange falls from 100% at short range to 18% at long range, which is the inverse of the crystal's electronic permittivity, and is half way between at 0.4 Å.", "The study in r²SCAN has these doubts. The closed shell at a charge of +1 came out unstable beside a stable open one, from whose structure it wasn't started. So a lower form or spin of it may have been missed, and its energy and levels aren't settled. The hybrid ran only on its structures, so a level beside a charge of +1 isn't settled here either.", "As the Fermi level rises through the gap, the defect's charge seems to go from +3 to +2, then 0, then −1. (+3/+2) lies 1.01 eV above the valence-band top and 2.79 eV below the conduction-band bottom. (+2/0) isn't settled, and came out 1.51 eV above the valence-band top and 2.29 eV below the conduction-band bottom. It takes more than one electron at once, but there the charge +1 lies 0.05 eV higher, so near that a negative U isn't shown. (0/−1) lies 1.60 eV above the valence-band top and 2.21 eV below the conduction-band bottom.", "Counting from the valence-band top, the study from r²SCAN's energies, in HSE06's gap of 3.2 eV, has (+3/+2) at 0.51 eV; (+2/0) at 1.02 eV; (0/−1) at 1.18 eV. That puts (+3/+2) 2.73 eV, (+2/0) 2.22 eV and (0/−1) 2.05 eV below HSE06's conduction-band bottom. Not all of that study's levels are settled.", "At a charge of −1, it has 5 Y at 2.72 to 3.07 Å and 1 O at 3.28 Å, where S had 5 Y at 2.76 to 3.07 Å and 1 O at 3.24 Å. At a charge of 0, with one unpaired electron and 56% of the atoms' spin on one P, it has 5 Y at 2.79 to 3.35 Å and 1 O at 3.30 Å, where S had 5 Y at 2.76 to 3.07 Å and 1 O at 3.24 Å, and lies 0.3 Å off the site. At a charge of +2, with one unpaired electron and 80% of the atoms' spin on one P and two N, it has 1 N at 1.74 Å and 1 Y at 2.70 Å, where S had 5 Y at 2.76 to 3.07 Å and 1 O at 3.24 Å (of which 4 Y are now 3.11 to 4.86 Å away and 1 O is now 4.27 Å away), and lies 1.8 Å off the site. At a charge of +3, it has 1 N at 1.69 Å and 1 S at 2.35 Å, where S had 5 Y at 2.76 to 3.07 Å and 1 O at 3.24 Å (of which 5 Y are now 3.09 to 4.73 Å away and 1 O is now 3.67 Å away), and lies 1.5 Å off the site, and one N atom has moved 1.3 Å towards the defect's site.", "No charge more positive than +3 was calculated, though it may reach one, so a level may be missing. Only the nearest neighbours are listed, so longer bonds may be left out."]}, "run_times": {"this_property": ["Our DFT code, r²SCAN DFPT permittivity and Born charges with their ground state (14 atoms, 60 k-points, further k-points of its own for the field's response): 26 s on 16 vCPUs (Intel Xeon).", "Our DFT code, RPA@r²SCAN dielectric matrix at one q-point with its ground state (14 atoms, 3 k-points, 1,134 empty bands, 150 eV screening cutoff): 13 s on 16 vCPUs (AMD EPYC).", "Our DFT code, DD-RSH-CAM single point (14 atoms, 36 k-points): 79 s on 16 vCPUs (AMD EPYC).", "Our DFT code, DD-RSH-CAM's screened stand-in single point with band energies (14 atoms, 36 k-points, bands at 3 k-points): 68 s on 16 vCPUs (AMD EPYC).", "Our DFT code, r²SCAN single point (14 atoms, 36 k-points): 8 s on 4 vCPUs (AMD EPYC).", "Our DFT code, HSE06 single point with band energies (14 atoms, 36 k-points, bands at 3 k-points): 80 s on 16 vCPUs (AMD EPYC).", "Our DFT code, r²SCAN single point with band energies (14 atoms, 81 k-points, bands at 4 k-points): 13 s on 4 vCPUs (AMD EPYC).", "Our DFT code, r²SCAN DFPT Γ-point phonons, permittivity and Born charges with their ground state (14 atoms, 60 k-points, further k-points of its own for the field's response): 60 s on 16 vCPUs (AMD EPYC).", "pydefect, finite-size charge corrections, 30 runs: 2 to 4 s each on 4 vCPUs, summing to 77 s.", "Its runs, timed or not, include those on the perfect crystal, and the semilocal search for the defect's structures."]}}